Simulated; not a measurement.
{"formula": "Si2ON2", "space_group": "Cmc2_1", "property": "point defect", "of": {"defect": "S on O's site"}, "method": {"name": "r²SCAN supercell at one k-point, searched from several starting structures in PBEsol, relaxed in VASP, given its energies by single points in our DFT code, corrected for its size, and set against HSE06's band edges, with VASP's changes of energy in a larger supercell of 160 atoms", "program": "VASP 6.6.1 for the supercells' structures, with our DFT code for their energies, our DFT code for the band edges and the permittivity, and pydefect 0.10.1 for the correction", "known_error": "This sort of defect wasn't checked systematically, but donors' levels deeper than 0.1 eV were 0.4 eV from measured ones on average, and anion vacancies' 0.6 eV, and localised holes were up to 0.8 eV too deep; formation energies were 0.5 eV off for Schottky and Frenkel pairs, nearly all in halides, and a like calculation of neutral oxygen vacancies was 0.8 eV off; those tests had no larger supercell. All those tests but the oxygen vacancies' had VASP's energies for the supercells, and not our DFT code's. The cells weren't relaxed again in our DFT code, which would usually change the energies only slightly. A capture's relaxation and emission peak are more sensitive to that."}, "notes": ["Charges from +2 to −4 were calculated, in a supercell of 80 atoms whose images lie 10.5 Å apart. There, at one mean-value k-point, away from Γ, VASP relaxed 28 defect structures with PBEsol, and then, with r²SCAN, the best at each charge that the defect held. A relaxation stops, often at its first step in the second functional, once it is predicted to gain under 4 meV more in the first or 8 meV in the second, and that gain is counted. One that runs out of steps may have up to 50 meV left. The size correction (after Kumagai and Oba) uses a static permittivity of 5.3 to 6.4 by axis.", "The remaining notes are on the crystal's structure and ground state.", "The gap in r²SCAN is typically 20 to 30% too narrow, by our tests."], "caution": "Some of these results are doubtful; see the notes after them.", "structure": {"cell": {"a": 8.885, "b": 5.501, "c": 4.856}, "sites": [["Si", "8b", 0.1768, 0.1506, 0], ["O", "4a", 0, 0.2108, 0.0513], ["N", "8b", 0.2183, 0.1241, 0.6552]], "relaxed_in": "r²SCAN", "starting_structure": "a measured one from the Crystallography Open Database"}, "values": {"host_band_gap_eV": 6.61, "stable_charges": [1, 0, -2], "transition_levels": [{"charges": "+1/0", "above_valence_band_eV": 0.83, "below_conduction_band_eV": 5.77, "kind": "hole localised at the defect"}, {"charges": "0/-2", "above_valence_band_eV": 5.97, "below_conduction_band_eV": 0.63}], "formation_energy_with_fermi_level_at_valence_band_top_eV": {"+2": 0.6, "+1": -0.21, "0": 0.62, "-1": 7.08, "-2": 12.57, "-3": 19.7}, "formation_energy_with_fermi_level_in_mid_gap_eV": 0.62, "growth_for_these_energies": {"favours_the_defect": "most", "chemical_potentials_from_elements_at_0_K_eV": {"S": -1.14, "O": -4.66}, "in_equilibrium_with": ["solid Si₃N₄ from the Materials Project", "solid SiS₂ from the Materials Project"]}, "unpaired_electrons": {"+1": 1, "0": 0, "-2": 0}, "capture_of_a_carrier": {"charge_before": -2, "captures": "hole", "zero_phonon_line_eV": 5.49, "relaxation_energy_eV": 1.66, "mean_phonon_energy_meV": 55, "huang_rhys_factor": null, "classical_barrier_to_nonradiative_capture_eV": 2.22, "emission_peak_if_radiative_eV": 3.84, "emission_width_at_300_K_eV": 0.8}}, "ground_state": {"method": "r²SCAN", "program": "our DFT code", "energy_above_hull_meV_per_atom": 0, "magnetic_order": "none"}, "notes_on_the_results": {"notes": ["Aligned by the mean electrostatic potential, HSE06's valence-band top lies 0.71 eV below r²SCAN's, and its conduction-band bottom 0.27 eV above r²SCAN's, whose gap is 5.63 eV with the supercell's settings. Unless it is said below, a deep level stays put while those edges move, so its depth changes by that edge's shift.", "The formation energies and levels are from single points in our DFT code with r²SCAN, at the same k-point, on the structures that VASP relaxed: the perfect cell's and the defect's at charges of +2, +1, 0, −1, −2, −3 and −4, and also as the trapped hole distorts it. The elements' energies are our DFT code's too, as the chemical potentials are. The structures, the spins, the orbitals that decide which states count, the changes in the larger supercell and the relaxation that follows a capture are VASP's. So are r²SCAN's own gap and band edges above, and the energy by which the perfect crystal traps a carrier, which therefore compares only roughly with the energies here.", "With r²SCAN, VASP also relaxed the states that are stable or nearly so in a larger supercell, of 160 atoms whose images lie 13.2 Å apart, and corrected them likewise. That changed their energies by +0.01 eV at +1 with the hole trapped, −0.02 eV at 0, −0.04 eV at −1 and −0.02 eV at −2. The results include those changes, while the structures, the relaxation that follows a capture and any other state's energy are the first cell's. Counting from the valence-band top, the first cell alone gave (+1/0) at 0.87 eV; (0/−2) at 5.98 eV.", "At the level (+1/0) the hole is localised on a single S (one with 2 Si neighbours). Its energy is taken from the orbital that it empties, in the distorted cell with that orbital filled, since r²SCAN would spread it out, and moves with the valence-band top from r²SCAN to HSE06. The level (0/−2) takes more than one electron at once (negative U), and there the charge −1 lies 0.48 eV higher.", "At a charge of 0, it has 2 Si at 2.10 Å, where O had 2 Si at 1.62 Å, and lies 0.8 Å off the site. At a charge of −2, it has 2 Si at 2.21 Å, where O had 2 Si at 1.62 Å, and lies 1.7 Å off the site. At a charge of +1 the defect has the localised hole. 67% of its orbital is on one S, with 20% in all on two N nearby. The S's 2 bonds to Si, of 2.10 Å, lengthen by 0.05 Å. The S moves 0.51 Å relative to those neighbours.", "At a charge of −2 the defect can capture a hole from the valence-band top, which frees 5.49 eV. The atoms then move, by 7.4 amu^½ Å in mass-weighted distance, and give 1.66 eV to phonons, so the emission peaks at 3.84 eV. Of that relaxation, 0.24 eV is the correction for the cell's size, mostly for the ions' polarisation beyond it. The motion and its forces are only those within the cell. By the forces that set off that motion, the phonons' mean energy is 55 meV, and so the Huang–Rhys factor is 30. That makes the band 0.71 eV wide at half its height in the cold, and 0.80 eV at 300 K. The two states' parabolas cross 2.2 eV up, which is the classical barrier to capture without light. Any error in HSE06's gap passes into these energies. This capture is at the level (−1/−2), 5.49 eV above the valence-band top and 1.12 eV below the conduction-band bottom. That isn't among the levels above, since the state at a charge of −1 misses being stable by 0.48 eV where it comes nearest. In that state, with one unpaired electron and 59% of the atoms' spin on one S and two Si, it has 2 Si at 2.12 Å, where O had 2 Si at 1.62 Å, and lies 1.1 Å off the site. Stiff modes rule the phonons' mean energy, and far softer ones the atoms' motion, so that Huang–Rhys factor can't be trusted. The hole is taken from its band's edge, though by this method it first traps itself in this crystal, by 0.26 eV, which would lower the zero-phonon line by as much. In our tests in GaN, this method's emission peaks were 0.15 to 0.9 eV too low.", "By this method a hole also traps itself in the perfect crystal, by 0.26 eV, so no more than the rest of its depth binds it to the defect.", "N₂ and O₂ are taken as no richer than at 1000 K and 1 bar, and all else is at 0 K. With the Fermi level less than 0.21 eV above the valence-band top, or near enough to the conduction-band bottom, its energy may be below zero, and if so it would form until it had pushed the Fermi level back. The supercell's shape and volume were held, and the strain around this S reaches its images, so the formation energies may be too high or too low.", "The size correction reaches 1.9 eV in the first supercell, so the energy at a charge of +2 and −3 is less sure. An electron that might trap itself beside it wasn't sought. Only the nearest neighbours are listed, so longer bonds may be left out. HSE06 often makes so wide a gap too narrow, by a few tenths of an eV or, in the widest, by over 2 eV, so levels may lie further from one edge or both than is given, and one just inside the true gap may be missed. The edges' error also passes into the formation energies of charged states, and of those with a shallow or localised carrier.", "This defect has settled charges or levels only in r²SCAN, so no other functional confirms them. The defect wasn't calculated in DD-RSH-CAM.", "At one or more charges, the potentials at the distant atoms, on which the correction for the supercell's size is aligned, disagree among themselves. So that correction is unusually uncertain there, and the values that it's likeliest to spoil aren't given."]}, "run_times": {"this_property": ["Our DFT code, r²SCAN single point, 10 runs: from 4 s (10 atoms, 72 k-points) to 39 s (80 atoms, 1 k-point, spin-polarised, charged cell) on 4 vCPUs, summing to 3.8 min.", "Our DFT code, HSE06 single point with band energies (10 atoms, 60 k-points, bands at 2 k-points): 28 s on 16 vCPUs (AMD EPYC).", "Our DFT code, r²SCAN single point with band energies, 2 runs (10 atoms, 180 k-points): 5 s (bands at 4 k-points) and 10 s (bands at 18 k-points) on 4 vCPUs.", "Our DFT code, r²SCAN DFPT Γ-point phonons, permittivity and Born charges with their ground state (10 atoms, 72 k-points, further k-points of its own for the field's response): 14 s on 16 vCPUs (AMD EPYC).", "pydefect, finite-size charge corrections, 41 runs: 2 to 5 s each on 4 vCPUs, summing to 1.9 min.", "Its runs, timed or not, include those on the perfect crystal, and any on an element, but not those behind its hull of competing phases."]}}